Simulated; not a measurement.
{"formula": "Ge7Si9", "space_group": "Pm", "property": "point defect", "of": {"defect": "N on Ge's site", "site": ["Ge", "1b", 0.3837, 0.5, 0.9964]}, "method": {"name": "HSE06 supercell at one k-point, with the atoms held where r²SCAN left them after a search in PBEsol, and corrected for its size", "program": "VASP 6.6.1, with our DFT code for the band gap and the permittivities, and pydefect 0.10.1 for the correction"}, "notes": ["Charges from +1 to −3 were calculated, in a supercell of 96 atoms whose images lie 11.1 Å apart. There, at one mean-value k-point, away from Γ, VASP relaxed 17 defect structures with PBEsol, and then, with r²SCAN, the best at each charge that the defect held. A relaxation stops, often at its first step in the second functional, once it is predicted to gain under 4 meV more in the first or 8 meV in the second, and that gain is counted. One that runs out of steps may have up to 50 meV left. The size correction (after Kumagai and Oba) uses a static permittivity of 13.1. Of three sites it is on the one that is lowest at a charge of +1, by 0.14 and 0.29 eV in PBEsol. Its other charges were started only there, and on another site its levels may differ. Of the 14 sites that Ge has, only three were calculated.", "Only the nearest neighbours are listed, so longer bonds may be left out."], "caution": "Some of these results are doubtful; see the notes after them.", "values": {"host_band_gap_eV": 0.99, "stable_charges": [0, -1], "further_charges_may_be_stable": true, "transition_levels": [{"charges": "0/-1", "above_valence_band_eV": 0.58, "below_conduction_band_eV": 0.41}]}, "structure": {"cell": {"a": 11.069, "b": 3.915, "c": 15.656, "beta": 90}, "sites": [["Ge", "1a", 0, 0, 0], ["Ge", "1a", 0.0033, 0, 0.4967], ["Ge", "1a", 0.0076, 0, 0.2487], ["Ge", "1a", 0.1261, 0, 0.6267], ["Ge", "1a", 0.1308, 0, 0.8733], ["Ge", "1a", 0.4998, 0, 0.4986], ["Ge", "1a", 0.6266, 0, 0.6267], ["Ge", "1a", 0.6306, 0, 0.3724], ["Ge", "1b", 0.253, 0.5, 0.1226], ["Ge", "1b", 0.2568, 0.5, 0.6262], ["Ge", "1b", 0.3813, 0.5, 0.2502], ["Ge", "1b", 0.3837, 0.5, 0.9964], ["Ge", "1b", 0.7574, 0.5, 0.625], ["Ge", "1b", 0.8768, 0.5, 0.2483], ["Si", "1a", 0.1286, 0, 0.1228], ["Si", "1a", 0.1329, 0, 0.3737], ["Si", "1a", 0.5038, 0, 0.7532], ["Si", "1a", 0.5066, 0, 0.2467], ["Si", "1a", 0.5094, 0, 0.9981], ["Si", "1a", 0.6292, 0, 0.123], ["Si", "1a", 0.6314, 0, 0.8745], ["Si", "1a", 1.0005, 0, 0.7511], ["Si", "1b", 0.2536, 0.5, 0.3751], ["Si", "1b", 0.2565, 0.5, 0.8725], ["Si", "1b", 0.3753, 0.5, 0.4983], ["Si", "1b", 0.3824, 0.5, 0.7516], ["Si", "1b", 0.751, 0.5, 0.1225], ["Si", "1b", 0.7534, 0.5, 0.874], ["Si", "1b", 0.7551, 0.5, 0.3749], ["Si", "1b", 0.8739, 0.5, 0.9989], ["Si", "1b", 0.8781, 0.5, 0.4972], ["Si", "1b", 0.8799, 0.5, 0.7521]], "relaxed_in": "r²SCAN", "starting_structure": "a calculated one from the Open Quantum Materials Database"}, "ground_state": {"method": "r²SCAN", "program": "our DFT code", "energy_above_hull_meV_per_atom": 9, "magnetic_order": "none"}, "notes_on_the_results": {"notes": ["VASP then ran HSE06 on three of the defect's structures and on the perfect cell, with the atoms held. Those are the states that were stable in r²SCAN or might become so, and the hybrid hasn't tested any other charge. The valence-band top is the perfect cell's highest level, moved by r²SCAN's step from its k-point to the true top, and the gap of 1.0 eV is HSE06's by our DFT code.", "A charge of +1 isn't counted, since its last carriers may belong to the host, and stay near the defect only in so small a cell. But it may be a real state of the defect.", "As the Fermi level rises through the gap, the defect's charge seems to go from +1 to 0, then −1. (+1/0) isn't settled, and came out 0.03 eV above the valence-band top and 0.96 eV below the conduction-band bottom. (0/−1) lies 0.58 eV above the valence-band top and 0.41 eV below the conduction-band bottom.", "Counting from the valence-band top, the study from r²SCAN's energies, in the same gap, has (0/−1) at 0.56 eV.", "At a charge of +1, it has 3 Si at 1.94 to 1.99 Å and 1 Ge at 2.37 Å, where Ge had 3 Si at 2.40 Å and 1 Ge at 2.45 Å. At a charge of 0, with one unpaired electron and 56% of the atoms' spin on one Ge, it has 3 Si at 1.86 Å, where Ge had 3 Si at 2.40 Å and 1 Ge at 2.45 Å (of which 1 Ge is now 3.08 Å away), and lies 0.6 Å off the site. At a charge of −1, it has 3 Si at 1.84 Å, where Ge had 3 Si at 2.40 Å and 1 Ge at 2.45 Å (of which 1 Ge is now 3.06 Å away), and lies 0.8 Å off the site.", "The remaining notes are on the crystal's structure and ground state.", "At its size, the gap in r²SCAN is typically 20 to 40% too narrow, by our tests, and can be under half the real one."], "on_the_method": {"known_error": "Twenty donors' levels were 0.13 eV from measured ones on average, but the eight deeper than 0.1 eV were 0.3 off and the worst 1.2."}}, "run_times": {"this_property": ["Our DFT code, r²SCAN single point (32 atoms, 12 k-points): 28 s on 4 vCPUs (Intel Xeon).", "Our DFT code, HSE06 single point with band energies (32 atoms, 18 k-points, bands at 5 k-points): 6.2 min on 32 vCPUs (Intel Xeon).", "Our DFT code, r²SCAN single point with band energies (32 atoms, 36 k-points, bands at 4 k-points): 14 s on 16 vCPUs (Intel Xeon).", "Our DFT code, r²SCAN DFPT Γ-point phonons, permittivity and Born charges with their ground state (32 atoms, 36 k-points, 144-point k-mesh for the field's response in a reduced basis): 2.4 h on 16 vCPUs (Intel Xeon).", "Our DFT code, r²SCAN DFPT permittivity and Born charges with their ground state (32 atoms, 162 k-points, 384-point k-mesh for the density and further k-points of its own for the field's response): 10 min on 32 vCPUs (Intel Xeon).", "pydefect, finite-size charge corrections, 20 runs: 2 s each on 4 vCPUs (AMD EPYC), summing to 40 s.", "Its runs, timed or not, include those on the perfect crystal, and the semilocal search for the defect's structures."]}}